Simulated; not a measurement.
{"formula": "Ti6IrZn", "space_group": "Amm2", "property": "relaxed structure and formation energy", "method": {"name": "r²SCAN", "program": "dft", "known_error": "On alloys and other crystals with few anions or none in our tests, it missed measured formation enthalpies by 0.05 eV per atom and volumes by 1.5% on average. Its competing phases and elements may have used any of our builds. Put on one zero, their energies agreed within 0.13 meV per atom in nine of ten, but about one magnetic run in fifty ended in another state."}, "notes": ["A learned potential took the relaxation's first steps, and DFT finished it. No distortion of lower symmetry was looked for, except any that an order of spins or orbitals brings, so the crystal may be unstable against one.", "The values with spin–orbit coupling rest on a further run, with no atom moved and the spins started along c. All the others leave it out.", "The hull is built from a list of measured and predicted phases of these elements, in the same method. Most of those were relaxed by a learned potential and then loosely by DFT, which in a few left the potential's cell as it was.", "In our tests the cohesive energies of 22 transition metals missed by 0.4 eV per atom on average, and a compound carries its elements' errors in proportion.", "The states at the Fermi level are averaged over about 0.1 eV.", "A label such as Ti1 counts that element's sites, in the structure's order.", "The formation energy is relative to ω-Ti (lower in r²SCAN than its usual form), fcc Ir and hcp Zn.", "r²SCAN can give a metal moments that are too large, or that the real one lacks, and can choose the wrong order."], "values": {"formation_energy_eV_per_atom": -0.323, "energy_above_hull_meV_per_atom": 52, "cohesive_energy_eV_per_atom": 4.91, "band_gap_eV": 0.0, "states_at_fermi_level_per_eV_per_atom": 0.78, "unenhanced_sommerfeld_coefficient_mJ_per_K2_per_mol_of_atoms": 1.83, "density_g_per_cm3": 7.02, "volume_Å3_per_atom": 16.11, "magnetic_order": "antiferromagnetic", "kind_of_order_is_decided_in_this_method": true, "net_moment_μB_per_formula_unit": 0.0, "formation_energy_with_spin_orbit_eV_per_atom": -0.326, "band_gap_with_spin_orbit_eV": 0.0, "states_at_fermi_level_with_spin_orbit_per_eV_per_atom": 0.77, "dimensions_of_bonding": 3, "is_polar": true, "nearest_neighbours_Å": {"Ti–Zn": 2.67, "Ti–Ir": 2.68, "Ti–Ti": 2.68}, "neighbours": {"Ti1": "10 Ti at 2.68 to 3.03 Å, 2 Zn at 3.07 Å and 2 Ir at 3.19 Å", "Ti2": "10 Ti at 2.70 to 3.03 Å, 2 Zn at 3.21 Å and 2 Ir at 3.22 Å", "Ti3": "10 Ti at 2.68 to 3.31 Å, 2 Zn at 2.73 Å and 2 Ir at 2.74 and 2.78 Å", "Ti4": "2 Zn at 2.67 and 2.86 Å, 2 Ir at 2.68 Å and 10 Ti at 2.70 to 3.44 Å", "Ir": "12 Ti (8 at 2.68 to 2.78 and 4 at 3.19 to 3.22 Å)", "Zn": "12 Ti at 2.67 to 3.21 Å"}, "shortest_distances_of_other_pairs_Å": {"Ir–Zn": 3.41}, "lowest_mixture_of_other_formulas": [{"formula": "Ti3Ir", "space_group": "Pm-3n", "share_of_atoms": 0.5, "formation_energy_eV_per_atom": -0.614, "structure_is_from": "the Materials Project"}, {"formula": "Ti2Zn", "space_group": "I4/mmm", "share_of_atoms": 0.375, "formation_energy_eV_per_atom": -0.18, "structure_is_from": "the Materials Project"}, {"formula": "Ti", "share_of_atoms": 0.125}], "energy_above_that_mixture_meV_per_atom": 52}, "structure": {"cell": {"a": 4.493, "b": 6.371, "c": 9.005}, "sites": [["Ti", "2a", 0, 0, 0], ["Ti", "2b", 0.5, 0, 0.2255], ["Ti", "4d", 0, 0.2402, 0.7341], ["Ti", "4e", 0.5, 0.2299, 0.4946], ["Ir", "2a", 0, 0, 0.4817], ["Zn", "2b", 0.5, 0, 0.7673]], "relaxed_in": "r²SCAN", "before_relaxation": {"source": "a calculated one from the Alexandria database", "space_group": "Amm2", "cell": {"a": 4.471, "b": 6.395, "c": 9.053}, "sites": [["Ti", "2a", 0, 0, 0], ["Ti", "2b", 0.5, 0, 0.2079], ["Ti", "4d", 0, 0.2402, 0.7278], ["Ti", "4e", 0.5, 0.2257, 0.4889], ["Ir", "2a", 0, 0, 0.4695], ["Zn", "2b", 0.5, 0, 0.7644]]}}, "notes_on_the_results": {"notes": ["Another structure of this formula, one from OQMD in space group Pm-3, lies 36 meV per atom below the crystal. That structure has a formation energy of −0.359 eV per atom and 15.9 Å³ per atom, and is listed with 8 atoms in its primitive cell. On its own mesh of k-points, that structure's gap is zero in r²SCAN."]}, "run_times": {"relaxation_and_ground_state": ["The learned potential PET-MAD, first guess at the structure, which DFT may not use (8 atoms): 12 s on 4 vCPUs (Intel Xeon).", "r²SCAN single point (8 atoms, 72 k-points, spin-polarised): 1.7 min on 4 vCPUs (AMD EPYC).", "r²SCAN relaxation, 2 runs (spin-polarised, 7 steps): 17 s (8 atoms, 288 k-points) and 51 s (32 atoms, 72 k-points) on 16 vCPUs (AMD EPYC).", "r²SCAN single point, 5 runs (8 atoms, light settings): from 6 s (240 k-points) to 36 s (288 k-points, spin-polarised) on 4 vCPUs, summing to 79 s.", "r²SCAN single point, 10 runs (spin-polarised): from 15 s (16 atoms, 120 k-points, light settings) to 87 s (32 atoms, 64 k-points, light settings) on 16 vCPUs, summing to 6.4 min.", "r²SCAN single point with band energies (16 atoms, 320 k-points, bands at 180 k-points, spin-polarised): 89 s on 16 vCPUs (Intel Xeon).", "r²SCAN single point with density of states (16 atoms, 108 k-points, 864-point k-mesh for the density of states, spin-polarised): 65 s on 16 vCPUs (AMD EPYC).", "r²SCAN+SOC single point with density of states (16 atoms, 108 k-points, 864-point k-mesh for the density of states): 74 s on 16 vCPUs (AMD EPYC).", "Together these used 3.2 vCPU-hours."]}}